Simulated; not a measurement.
{"fragment": "CH3CH2C(C)(O)CHCHC", "formula": "C7H7O", "face": "Rh(211)", "about": "Part of a network of reactions for the thermal atomic layer deposition of Rh on itself. The slab was cut from the crystal at rev-vdW-DF2's lattice (a = 3.811 Å), and is 8.4 Å thick, with its lowest 50% of atoms held. It has (111) terraces three atoms wide, between (100) steps. In rev-vdW-DF2's tests of this slab with Cl, CO and an adatom, a finer k-mesh than the energies' moved an energy of adsorption by up to 0.02 eV (1.3%), a wider cell (where the site was the same) by 0.006 eV (0.4%), and more held layers by 0.03 eV (1.7%), where the percentages are of those energies' mean size. The clean slab has no moment in rev-vdW-DF2, but r²SCAN+rVV10 has a magnetic state that is 2 meV an atom lower, which isn't used.", "method": "Plane-wave PAW DFT. rev-vdW-DF2 made the structures and vibrations, from starts that learned potentials proposed, and r²SCAN+rVV10, optB88-vdW and RPBE are single points on those structures. optB88-vdW is close kin to rev-vdW-DF2, so their agreement shows little, and RPBE has no dispersion, so it binds large fragments too weakly. A star marks what is adsorbed. Each fragment is alone in its cell on a clean face, where a film that grows is crowded and rough. Energies are electronic, with no zero-point energy unless they say so. The slab is Rh72, with its lowest 36 atoms held, in a cell of 1.07 nm² by 25 Å, with a dipole correction. Its k-mesh is 2×2 shifted for structures and 3×3 for energies, which are extrapolated from a Gaussian smearing of 0.2 eV. Each energy had a search for lower electronic states. rev-vdW-DF2's also tested for a magnet, and the other methods have spin only where it found one. Free molecules and solids were relaxed in rev-vdW-DF2 too, in cells and meshes of their own, and each method has one cutoff for them and the slab. Atoms count as bonded within 1.22 times the sum of their covalent radii plus 0.1 Å, and hollows of different stacking aren't told apart. Wavenumbers are with the slab held still, so by the reduced mass the stretch of a bond to one of its atoms is too low, by up to about half where that atom is much the lighter.", "search": "The learned potential PET-MAD relaxed 112 starts, which were made by docking it at random sites. It then tried 96 changes to the lowest. Another learned potential relaxed 144 more starts. DFT relaxed 5 of the proposed structures.", "known_errors": ["Against 9 binding energies of H, O and small molecules on Ru, Rh and Ir, derived from measurements, the mean absolute error was 0.33 eV (29% of the mean size) in rev-vdW-DF2, 0.49 (43%) in r²SCAN+rVV10, 0.33 (29%) in optB88-vdW and 0.29 (25%) in RPBE. In rev-vdW-DF2, all of them were too strong. RPBE's error is mostly that of NH₃ and two alkanes, which it binds too weakly or not at all. In rev-vdW-DF2, 7 differences between them of over 0.2 eV (0.61 on average) were 25% off, and 100% had the right sign. So rev-vdW-DF2 missed our pass mark (0.2 eV and 25%, with differences under 50% off and 85% right in sign). Trends between faces are barely tested. No measured case had a halogen, a precursor or a large ligand, or was on Mo or a compound.", "A random 75 early fragments were searched again, about three times as hard and from another seed. In rev-vdW-DF2 that found a state over 0.1 eV lower (3% of a mean formation energy) in 6 of them, by at most 0.8 eV. The larger ones among them had had about 50 to 65 starts on PET-MAD, where later ones have 112."], "first_starts_that_became_something_else_on_PET-MAD": {"CH3CH2C(CO)CHCHC*": 5, "cyclo[C(CH2CH3)(CHCHC)CO]*": 5, "CH3CH2C(O)CHCHC* + C*": 4, "CH3CH2C(O)CCHCHC*": 3, "others": 14}, "formation_energy_eV": {"reaction": "7 CH4(g) + H2O(g) → CH3CH2C(C)(O)CHCHC* + 11.5 H2(g)", "rev-vdW-DF2": 6.01, "r²SCAN+rVV10": 6.55, "optB88-vdW": 6.09, "RPBE": 9.07, "range": "3.06 eV, 44% of their mean size (0.54 eV without RPBE)", "signs": "agree"}, "in_rev-vdW-DF2": {"bonded": "C to 4 Rh; C to 3 Rh; O to 2 Rh", "bonds_to_the_slab_Å": {"C1–Rh(s)": [2.1, 2.1, 2.13, 2.17], "C7–Rh(s)": [1.94, 2.0, 2.03], "O8–Rh(s)": [2.08, 2.08]}, "own_bonds_Å": {"C1–C2": 1.46, "C2–C4": 1.36, "C4–C6": 1.51, "C6–C7": 1.51, "C6–O8": 1.48, "C6–C9": 1.54, "C9–C12": 1.52}, "bader_charge_e": -1.03, "bader_charges_e": {"C1": -0.38, "C2": -0.03, "C4": -0.02, "C6": 0.42, "C7": -0.32, "O8": -0.87, "C9": 0.05, "C12": 0.01}, "work_function_eV": {"clean": 5.15, "with_it": 4.68}, "d_band_centre_of_the_bonded_atoms_when_clean_eV": -1.75, "largest_move_of_a_slab_atom_Å": 0.11, "wavenumbers_cm-1": "85 110 132 163 192 246 259 305 325 340 382 416 458 497 547 567 597 663 699 759 787 896 908 942 986 1050 1052 1114 1137 1181 1264 1300 1343 1355 1415 1428 1435 1504 2876 2921 2959 2980 3012 3026 3085", "poses_and_their_eV_above_it_on_the_structures_mesh": [["C to 4 Rh; C to 3 Rh; O to 2 Rh", 0.0], ["C to 4 Rh; C to 3 Rh; O to 2 Rh", 0.06], ["C to 4 Rh; C to 1 Rh (×2); C to 3 Rh; O to 2 Rh", 0.27], ["C to 3 Rh (×2); O to 2 Rh", 0.3], ["C to 3 Rh; C to 1 Rh (×2); C to 4 Rh; O to 1 Rh", 0.35]], "structure_Å": "C1 0.00 0.00 0.24; C2 0.52 0.44 1.53; H3 -0.03 1.24 2.04; C4 1.59 -0.13 2.15; H5 1.88 0.22 3.14; C6 2.38 -1.26 1.56; C7 2.81 -0.92 0.15; O8 1.50 -2.44 1.42; C9 3.54 -1.71 2.46; H10 3.08 -2.14 3.37; H11 4.06 -2.54 1.94; C12 4.55 -0.63 2.84; H13 5.32 -1.06 3.50; H14 4.08 0.21 3.37; H15 5.06 -0.23 1.95; Rh(s) -0.59 1.29 -1.31; Rh(s) 1.45 -0.41 -1.27; Rh(s) -0.04 -2.16 0.05; Rh(s) -2.04 -0.44 0.01; Rh(s) 3.52 -2.14 -1.27; Rh(s) 3.93 0.47 -0.63; Rh(s) 2.09 -3.91 0.07"}, "run_times": ["a search for a fragment's poses with the learned potential PET-MAD (87 atoms): 803 s on 16 vCPUs (AMD EPYC).", "relaxations with a learned potential, and not DFT (87 atoms): 32 s on one shared H100.", "rev-vdW-DF2 relaxation of a slab, 6 runs (72 to 87 atoms): 34 to 433 s each on 16 vCPUs (AMD EPYC, Intel Xeon).", "rev-vdW-DF2 single point on a slab, with a search for lower electronic states, 3 runs (72 to 87 atoms): 25 to 403 s each on 16 vCPUs (AMD EPYC).", "r²SCAN+rVV10 single point on a slab, with a search for lower electronic states, 2 runs (72 to 87 atoms): 122 to 407 s each on 16 vCPUs (AMD EPYC).", "optB88-vdW single point on a slab, with a search for lower electronic states, 2 runs (72 to 87 atoms): 38 to 120 s each on 16 vCPUs (AMD EPYC, Intel Xeon).", "RPBE single point on a slab, with a search for lower electronic states, 2 runs (72 to 87 atoms): 29 to 357 s each on 16 vCPUs (AMD EPYC, Intel Xeon).", "rev-vdW-DF2 force constants of an adsorbate by finite differences in the DFT code, 3 runs (87 atoms): 532 to 1,178 s each on 16 vCPUs (AMD EPYC)."]}